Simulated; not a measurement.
{"formula": "Sc4Co2RuGa", "space_group": "R-3m", "property": "relaxed structure and formation energy", "method": {"name": "r²SCAN", "program": "dft", "known_error": "On magnetic metals in our tests, it missed measured formation enthalpies by 0.08 eV per atom and volumes by 2% on average. Its competing phases and elements may have used any of our builds. Put on one zero, their energies agreed within 0.13 meV per atom in nine of ten, but about one magnetic run in fifty ended in another state."}, "notes": ["A learned potential took the relaxation's first steps, and DFT finished it. No distortion of lower symmetry was looked for, except any that an order of spins or orbitals brings, so the crystal may be unstable against one.", "The hull is built from a list of measured and predicted phases of these elements, in the same method. Most of those were relaxed by a learned potential and then loosely by DFT, which in a few left the potential's cell as it was.", "In our tests the cohesive energies of 22 transition metals missed by 0.4 eV per atom on average, and a compound carries its elements' errors in proportion.", "The states at the Fermi level are averaged over about 0.1 eV.", "A label such as Sc1 counts that element's sites, in the structure's order.", "Our list of phases has no other structure of this formula, so none was compared.", "r²SCAN puts the magnetic metals Cr, Fe and Co too low in energy beside many of their compounds, so one that has been made can seem unstable, most of all where that element is among its competing phases. In our tests, the formation energies of CoSb, Co₂P, Zr₂Co, HfCo₂, FeGe, FeSi and Cr₃Si lay about 0.1 to 0.2 eV per atom above measured ones, but those of Pt's alloys with Cr or Fe (CrPt₃, FePt, FePt₃ and Fe₃Pt) lay about as far below.", "r²SCAN can give a metal moments that are too large, or that the real one lacks, and can choose the wrong order."], "caution": "Some of these results are doubtful; see the notes after them.", "structure": {"cell": {"a": 4.555, "c": 22.362}, "sites": [["Sc", "6c", 0, 0, 0.1201], ["Sc", "6c", 0, 0, 0.3712], ["Co", "6c", 0, 0, 0.2487], ["Ru", "3a", 0, 0, 0], ["Ga", "3b", 0, 0, 0.5]], "relaxed_in": "r²SCAN", "before_relaxation": {"source": "a calculated one from the Alexandria database", "space_group": "R-3m", "cell": {"a": 4.522, "c": 22.336}, "sites": [["Sc", "6c", 0, 0, 0.1209], ["Sc", "6c", 0, 0, 0.3722], ["Co", "6c", 0, 0, 0.249], ["Ru", "3a", 0, 0, 0], ["Ga", "3b", 0, 0, 0.5]]}}, "values": {"formation_energy_eV_per_atom": -0.487, "energy_above_hull_meV_per_atom": 14, "cohesive_energy_eV_per_atom": 4.82, "band_gap_eV": 0.0, "states_at_fermi_level_per_eV_per_atom": 0.36, "unenhanced_sommerfeld_coefficient_mJ_per_K2_per_mol_of_atoms": 0.86, "density_g_per_cm3": 5.81, "volume_Å3_per_atom": 16.74, "magnetic_order": "antiferromagnetic", "kind_of_order_is_decided_in_this_method": true, "net_moment_μB_per_formula_unit": 0.0, "dimensions_of_bonding": 3, "is_polar": false, "nearest_neighbours_Å": {"Sc–Ru": 2.69, "Sc–Co": 2.74, "Sc–Ga": 2.83}, "neighbours": {"Sc1": "1 Ru at 2.69 Å, 4 Co (3 at 2.75 and 1 at 2.88 Å), 3 Ga at 2.83 Å and 6 Sc (3 at 3.21 and 3 at 3.36 Å)", "Sc2": "4 Co (1 at 2.74 and 3 at 2.83 Å), 3 Ru at 2.76 Å, 1 Ga at 2.88 Å and 6 Sc (3 at 3.13 and 3 at 3.21 Å)", "Co": "8 Sc at 2.74 to 2.88 Å and 3 Ga at 3.21 Å", "Ru": "8 Sc (2 at 2.69 and 6 at 2.76 Å) [cube]", "Ga": "8 Sc (6 at 2.83 and 2 at 2.88 Å) and 6 Co at 3.21 Å"}, "shortest_distances_of_other_pairs_Å": {"Co–Ru": 3.24}, "lowest_mixture_of_other_formulas": [{"formula": "ScCo", "space_group": "Pm-3m", "share_of_atoms": 0.5, "formation_energy_eV_per_atom": -0.295, "structure_is_from": "the Materials Project"}, {"formula": "Sc2RuGa", "space_group": "P4/mmm", "share_of_atoms": 0.5, "formation_energy_eV_per_atom": -0.706, "structure_is_by_analogy": true}], "energy_above_that_mixture_meV_per_atom": 14}, "notes_on_the_results": {"notes": ["The formation energy is relative to hcp Sc (ferromagnetic in r²SCAN, unlike the real metal; the moments lower that metal by about 40 meV per Sc atom), ferromagnetic fcc Co (lower in r²SCAN than its usual form), hcp Ru and α-Ga.", "In its magnetic order, a distortion shifts atoms by up to 0.02 Å, which is averaged out in the structure that is given."]}, "run_times": {"relaxation_and_ground_state": ["The learned potential PET-OMat, first guess at the structure, which DFT may not use (8 atoms): 7 s on 4 vCPUs (Intel Xeon).", "r²SCAN single point, 4 runs (8 atoms): from 6 s (392 k-points, light settings) to 16 s (392 k-points, spin-polarised, light settings) on 4 vCPUs (AMD EPYC), summing to 46 s.", "r²SCAN single point, 11 runs (spin-polarised): from 8 s (16 atoms, 196 k-points, light settings) to 46 s (16 atoms, 336 k-points) on 16 vCPUs, summing to 4.1 min.", "r²SCAN relaxation, 4 runs (spin-polarised): from 13 s (8 atoms, 256 k-points, 6 steps) to 38 s (16 atoms, 128 k-points, 5 steps) on 16 vCPUs (AMD EPYC), summing to 1.7 min.", "r²SCAN single point with band energies (16 atoms, 384 k-points, bands at 276 k-points, spin-polarised): 63 s on 16 vCPUs (AMD EPYC).", "Together these used 1.9 vCPU-hours."]}}